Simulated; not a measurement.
{"formula": "SnSbAsSe", "space_group": "R3m", "property": "relaxed structure and formation energy", "method": {"name": "r²SCAN+rVV10", "program": "dft", "known_error": "On layered crystals in our tests, it missed measured formation enthalpies by 0.08 eV per atom and volumes by 1.9% on average. Its competing phases and elements may have used one too. Put on one zero, their energies agreed within 0.13 meV per atom in nine of ten, but about one magnetic run in fifty ended in another state."}, "notes": ["A learned potential took the relaxation's first steps, and DFT finished it. No distortion of lower symmetry was looked for, except any that an order of spins or orbitals brings, so the crystal may be unstable against one.", "The values with spin–orbit coupling rest on a further run, with no atom moved. All the others leave it out.", "The hull is built from a list of measured and predicted phases of these elements, in the same method. Most of those were relaxed by a learned potential and then loosely by DFT, which in a few left the potential's cell as it was.", "Our list of phases has no other structure of this formula, so none was compared.", "Without spin–orbit coupling, a narrow gap in r²SCAN+rVV10 of a compound of Sb, Te, Hg or Tl can be too wide as well as too narrow."], "structure": {"cell": {"a": 3.832, "c": 33.414}, "sites": [["Sn", "3a", 0, 0, 0], ["Sb", "3a", 0, 0, 0.4992], ["As", "3a", 0, 0, 0.1212], ["Se", "3a", 0, 0, 0.6198]], "relaxed_in": "r²SCAN+rVV10", "before_relaxation": {"source": "a calculated one from the Alexandria database", "space_group": "R3m", "cell": {"a": 3.892, "c": 35.536}, "sites": [["Sn", "3a", 0, 0, 0], ["Sb", "3a", 0, 0, 0.4972], ["As", "3a", 0, 0, 0.1214], ["Se", "3a", 0, 0, 0.6223]]}}, "values": {"formation_energy_eV_per_atom": -0.121, "energy_above_hull_meV_per_atom": 124, "cohesive_energy_eV_per_atom": 3.13, "band_gap_eV": 1.0, "gap_is_direct": false, "least_direct_gap_eV": 1.64, "density_g_per_cm3": 4.62, "volume_Å3_per_atom": 35.41, "magnetic_order": "none", "formation_energy_with_spin_orbit_eV_per_atom": -0.116, "band_gap_with_spin_orbit_eV": 0.94, "least_direct_gap_with_spin_orbit_eV": 1.56, "dimensions_of_bonding": 2, "is_polar": true, "nearest_neighbours_Å": {"Sb–As": 2.67, "Sn–Se": 2.71}, "neighbours": {"Sn": "3 Se at 2.71 Å [SnSe₃ trigonal pyramid]", "Sb": "3 As at 2.67 Å [SbAs₃ trigonal pyramid]", "As": "3 Sb at 2.67 Å", "Se": "3 Sn at 2.71 Å"}, "shortest_distances_of_other_pairs_Å": {"Sn–Sn": 3.83, "Sb–Sb": 3.83}, "lowest_mixture_of_other_formulas": [{"formula": "SbAs", "space_group": "R3m", "share_of_atoms": 0.5, "formation_energy_eV_per_atom": -0.011, "structure_is_from": "the Materials Project"}, {"formula": "SnSe", "space_group": "Pnma", "share_of_atoms": 0.5, "formation_energy_eV_per_atom": -0.478, "structure_is_from": "the Materials Project"}], "energy_above_that_mixture_meV_per_atom": 124}, "notes_on_the_results": {"notes": ["Through its 3 Se, Sn shares corners with 6 Sn (Sn–Se–Sn 90°). Through its 3 As, Sb shares corners with 6 Sb (Sb–As–Sb 92°).", "The strongest bonds, judged by their lengths, form layers, and the shortest contact between those is Sb–Se at 4.03 Å.", "The formation energy is relative to grey Sn, rhombohedral Sb, grey As and trigonal Se.", "No moments survive from a start with parallel spins.", "The band gap is indirect, from a point near k = (0.08, 0.08, 0) to a point near k = (0.36, 0, 0.72). The least direct gap lies at a point near k = (0.27, 0, 0.15). Here k is in the reciprocal axes of the conventional cell."]}, "run_times": {"relaxation_and_ground_state": ["The learned potential PET-MAD, first guess at the structure, which DFT may not use (4 atoms): 11 s on 4 vCPUs (AMD EPYC).", "r²SCAN+rVV10 single point, 2 runs (4 atoms): 6 s (49 k-points) and 12 s (100 k-points, spin-polarised) on 4 vCPUs (AMD EPYC).", "r²SCAN+rVV10 relaxation, 2 runs (4 atoms): 16 s (100 k-points, 7 steps) and 19 s (338 k-points, 4 steps) on 4 vCPUs (AMD EPYC).", "r²SCAN+rVV10 single point with band energies, 3 runs (4 atoms, 100 k-points): from 10 s (bands at 22 k-points) to 13 s (bands at 61 k-points) on 4 vCPUs (AMD EPYC), summing to 35 s.", "r²SCAN+rVV10+SOC single point with band energies (4 atoms, 49 k-points, bands at 11 k-points): 14 s on 4 vCPUs (AMD EPYC).", "Together these used 7.5 vCPU-minutes."]}}